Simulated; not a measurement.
{"formula": "Y4Pd3Au", "space_group": "Pmm2", "property": "Mössbauer parameters", "of": {"nucleus": "197Au"}, "method": {"name": "r²SCAN", "program": "dft", "known_error": "Those of linear gold(I) were 11 to 38% too small, and those of square-planar gold(III) up to 1.9 mm/s off, most of all where the measured one is near zero."}, "notes": ["Spin–orbit coupling is left out, which can move the gradients at and beside Au. In our tests it moved some heavy elements' by next to nothing, and Bi's in Bi₂Se₃ by over half.", "The line was fitted to shifts from −1.47 to +2.45 mm/s, so one outside that range may be further off."], "structure": {"cell": {"a": 3.74, "b": 4.598, "c": 10.565}, "sites": [["Y", "1a", 0, 0, 0], ["Y", "1b", 0, 0.5, 0.2807], ["Y", "1c", 0.5, 0, 0.5024], ["Y", "1d", 0.5, 0.5, 0.7718], ["Pd", "1a", 0, 0, 0.7239], ["Pd", "1b", 0, 0.5, 0.5541], ["Pd", "1c", 0.5, 0, 0.2254], ["Au", "1d", 0.5, 0.5, 0.0544]], "relaxed_in": "r²SCAN", "starting_structure": "a calculated one from the Alexandria database"}, "values": {"sites": {"Au": {"isomer_shift_mm_per_s": null, "quadrupole_splitting_mm_per_s": -2.1, "Vzz_1e21_V_per_m2": -18.0, "asymmetry": 0.78, "Vzz_axis": "along b"}}}, "ground_state": {"method": "r²SCAN", "program": "dft", "energy_above_hull_meV_per_atom": 0, "magnetic_order": "none"}, "notes_on_the_results": {"notes": ["The parameters are for atoms at rest. Velocities are for the γ ray of 77.3 keV. The splitting has the sign of eQVzz, for the ground level's tabulated quadrupole moment Q of +547 mb (Stone, IAEA, INDC(NDS)-0833, 2021).", "At Au the isomer shift comes out as +7.02 mm/s.", "By Löwdin's projections in the DFT code, Au's d orbitals hold 9.57 electrons, and dxy + dx²−y² − (dxz + dyz)/2 − dz² is +0.01, with z along the axis of Vzz. These counts move charge from anions to cations, so they compare only between sites with like neighbours, and to about 0.03 electron. A positive imbalance makes Vzz more positive, but uneven p orbitals, which aren't counted, often outweigh it.", "The isomer shift is against a source in Pt, from the density at the nucleus by a straight line that is fitted to the measured shifts of 12 sites. It misses those by nearly a fifth of their range, so the shift isn't given as a value."]}, "run_times": {"this_property": ["r²SCAN single point with electric field gradients (8 atoms, 2,244 k-points): 2.2 min on 4 vCPUs (Intel Xeon).", "r²SCAN single point with electric field gradients on a coarser k-mesh as a check (8 atoms, 1,080 k-points): 2.2 min on 4 vCPUs (Intel Xeon).", "r²SCAN single point (8 atoms, 480 k-points): 53 s on 4 vCPUs (AMD EPYC).", "Together these used 21 vCPU-minutes."]}}